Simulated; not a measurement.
{"formula": "NdPt3B", "space_group": "P4mm", "property": "Seebeck coefficient against doping and temperature", "of": {"carriers": "holes"}, "method": {"name": "Boltzmann equation at a constant relaxation time, on r²SCAN's bands with spin–orbit coupling", "program": "VASP 6.6.1 and BoltzTraP2 26.3.1", "known_error": "In our tests on six undoped semimetals at 300 K, it had the wrong sign in four, and missed the measured coefficients by 9 to 177 μV/K. In later tests with our DFT code on ScAs and WSi₂, whose bands overlap by over 1 eV, it had the right signs, and missed their small coefficients by up to 7 μV/K. Our only test on a doped crystal whose bands overlap by over 0.1 eV in r²SCAN was Cu₃SbSe₄, which is really a semiconductor, and there it missed measured coefficients by up to 340 μV/K."}, "notes": ["The bands are VASP's, with its own PAW files, since our DFT code can't give spin–orbit coupling with the PAW files that we made to hold 4f in the core. So their gap without the coupling can differ from the ground state's.", "Each mass is that of one parabolic band with as many holes and the same conductivity or Seebeck coefficient. Those are of the holes alone, and count the undoped crystal's own among them.", "The values without an axis are for grains of all orientations side by side.", "While one sign of carrier conducts, the coefficient depends on how the relaxation time changes with energy, and not on its length. The second set of values has scattering in proportion to the density of states, which in doped crystals missed measurements by more, nearly always falling short, and sometimes had the wrong sign. Among undoped semimetals it had the measured sign in CoSi, NbP, NbAs, TaAs and ScAs, but on r²SCAN's bands not in Fe₂VAl.", "Doping only moves the Fermi level in the static crystal's bands, which is crude at 10²¹ per cm³. Phonon drag and polarons are left out, and whether the crystal can be so doped or so heated isn't calculated.", "The remaining notes are on the crystal's structure and ground state.", "Nd is calculated as trivalent, with its 4f electrons held in the core, so their moment and levels are left out. Its PAW file is pslibrary's, regenerated with an added f projector that was set by agreement with VASP.", "The ground state's values with spin–orbit coupling are our DFT code's without it, plus the changes that VASP finds in r²SCAN, since our DFT code can't add it with our PAW files that hold 4f electrons in the core."], "caution": "Some of these results are doubtful; see the notes after them.", "values": {"net_doping_per_cm3": [1e+18, 1e+19, 1e+20, 1e+21], "seebeck_coefficient_microvolt_per_K": {"300 K": [-2, -2, -2, 0], "600 K": [-4, -4, -3, 1], "900 K": [-4, -4, -3, 3]}, "seebeck_coefficient_with_scattering_by_density_of_states_microvolt_per_K": {"300 K": [3, 3, 3, 1], "600 K": [8, 8, 7, -2], "900 K": [9, 9, 8, -5]}, "seebeck_coefficient_by_axis_microvolt_per_K": {"a": {"300 K": [0, 0, 0, 1], "600 K": [0, 0, 0, 3], "900 K": [1, 1, 2, 6]}, "c": {"300 K": [-5, -5, -5, -2], "600 K": [-10, -10, -9, -4], "900 K": [-13, -13, -12, -3]}}, "conductivity_over_relaxation_time_1e18_per_ohm_m_s": {"300 K": [290, 290, 280, 280], "600 K": [290, 290, 290, 280], "900 K": [290, 290, 290, 290]}, "conductivity_over_relaxation_time_by_axis_1e18_per_ohm_m_s": {"a": {"300 K": [270, 270, 270, 270], "600 K": [270, 270, 270, 270], "900 K": [270, 270, 270, 280]}, "c": {"300 K": [320, 320, 310, 290], "600 K": [320, 320, 320, 300], "900 K": [320, 320, 320, 310]}}, "undoped_seebeck_coefficient_microvolt_per_K": {"300 K": -2, "600 K": -4, "900 K": -4}, "undoped_seebeck_coefficient_with_scattering_by_density_of_states_microvolt_per_K": {"300 K": 3, "600 K": 8, "900 K": 10}, "undoped_seebeck_coefficient_by_axis_microvolt_per_K": {"a": {"300 K": 0, "600 K": 0, "900 K": 1}, "c": {"300 K": -5, "600 K": -10, "900 K": -13}}, "undoped_conductivity_over_relaxation_time_1e18_per_ohm_m_s": {"300 K": 290, "600 K": 290, "900 K": 290}, "undoped_conductivity_over_relaxation_time_by_axis_1e18_per_ohm_m_s": {"a": {"300 K": 270, "600 K": 270, "900 K": 270}, "c": {"300 K": 320, "600 K": 320, "900 K": 320}}, "undoped_carriers_of_each_sign_per_cm3": {"300 K": 1.9e+21, "600 K": 2e+21, "900 K": 2e+21}, "fermi_level_below_the_valence_band_top_eV": {"300 K": [1.1, 1.11, 1.12, 1.24], "600 K": [1.11, 1.11, 1.12, 1.24], "900 K": [1.11, 1.11, 1.12, 1.24]}, "conductivity_mass_in_electron_masses": {"300 K": [0.42, 0.42, 0.42, 0.44], "600 K": [0.42, 0.42, 0.42, 0.44], "900 K": [0.43, 0.43, 0.43, 0.44]}, "seebeck_mass_in_electron_masses": {"300 K": [0.52, 0.52, 0.52, 0.55], "600 K": [0.52, 0.52, 0.52, 0.62], "900 K": [0.56, 0.56, 0.57, 0.69]}, "highest_power_factor_over_relaxation_time_1e10_W_per_m_K2_s": {"600 K": 0.017, "900 K": 0.21}, "doping_at_that_power_factor_per_cm3": {"600 K": 1e+21, "900 K": 1e+21}, "seebeck_coefficient_at_that_power_factor_microvolt_per_K": {"600 K": 1, "900 K": 3}, "overlap_of_these_bands_eV": 2.08}, "structure": {"cell": {"a": 4.02, "c": 5.079}, "sites": [["Nd", "1a", 0, 0, 0], ["Pt", "1b", 0.5, 0.5, 0.1162], ["Pt", "2c", 0.5, 0, 0.5168], ["B", "1b", 0.5, 0.5, 0.704]], "relaxed_in": "r²SCAN", "starting_structure": "a measured one from the Crystallography Open Database"}, "ground_state": {"method": "r²SCAN", "program": "our DFT code", "energy_above_hull_meV_per_atom": 0, "magnetic_order_without_4f_moments": "none"}, "notes_on_the_results": {"notes": ["The undoped crystal's own electrons and holes change the coefficient by 10 μV/K or more up to 10²¹ per cm³ at 300 K, up to 10²¹ at 600 K and up to 10²¹ at 900 K, and the second set's often at heavier doping and lower temperature too. Those values, of which some even have their sign reversed, hang on the overlap, and on giving electrons and holes the same relaxation time. r²SCAN can close a real gap. In our DFT code and without spin–orbit coupling, HSE06 gives these bands no gap.", "The bands have an overlap of 2.08 eV, against an overlap of 2.20 eV without spin–orbit coupling. A narrow gap or an overlap can change much with the method, and these results with it. The 4f electrons of Nd are held in the core. That leaves out their moments, which would scatter the carriers, and their levels, which may lie in the gap and trap them.", "Within 0.3 eV of their top, the valence bands have maxima at Z (one valley). Valleys with a barrier of under 15 meV between them count as one.", "BoltzTraP2 interpolated the bands from 811 k-points that symmetry leaves distinct, and misses further points in and around the overlap by about 7 meV.", "If the real crystal has a gap, even HSE06 may leave it too narrow or closed, since the structure was relaxed without one, which can move the bonds that set it.", "The undoped values hang on the overlap, and the coefficient above all on the assumption that electrons and holes have the same relaxation time. At 300, 600 and 900 K the two sets disagree even in its sign, so the bands alone don't settle it.", "The highest power factor is sought among the dopings of 10¹⁷ to 10²¹ per cm³ that give the coefficient the carriers' own sign, and leave the Fermi level within 0.5 eV of the overlap. At 600 and 900 K it is still rising at one of those limits. At 300 K there is no such doping. At 600 and 900 K its coefficient is under 100 μV/K in size, so the carriers' own conduction of heat would leave a poor thermoelectric."]}, "run_times": {"this_property": ["VASP, r²SCAN single point, 2 runs (5 atoms): 25 s (64 k-points, light settings) and 57 s (588 k-points) on 4 vCPUs (AMD EPYC).", "VASP, r²SCAN single point with band energies (5 atoms, 500 k-points, bands at 157 k-points): 2.8 min on 4 vCPUs (AMD EPYC).", "VASP, r²SCAN+SOC single point with band energies, 4 runs (5 atoms, 600 k-points): from 9.6 min (bands at 60 k-points) to 20 min (bands at 255 k-points) on 16 vCPUs (Intel Xeon), summing to 68 min.", "BoltzTraP2, band interpolation and Boltzmann transport (5 atoms, 18 bands, 811 irreducible k-points): 59 s on 4 vCPUs (AMD EPYC).", "BoltzTraP2, band interpolation and search for valleys (5 atoms, 18 bands, 811 irreducible k-points): 45 s on 4 vCPUs (AMD EPYC).", "Together these used 19 vCPU-hours."]}}